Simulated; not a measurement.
{"formula": "La2GdMg3Rh2Pt", "space_group": "Amm2", "property": "magnetic ground state among collinear orders", "method": {"name": "r²SCAN", "program": "dft", "known_error": "On compounds whose moments are Gd's in our tests, it told rightly whether a magnet has a net moment or is an antiferromagnet in 74 of 88, and gave a net moment to 14 of the 68 antiferromagnets. Its competing phases and elements may have used any of our builds. Put on one zero, their energies agreed within 0.13 meV per atom in nine of ten, but about one magnetic run in fifty ended in another state."}, "notes": ["The moments are spins alone, and a site's is that within a sphere whose radius is about 0.4 of its atom's shortest bond.", "The values with spin–orbit coupling rest on a further run, with no atom moved and the spins started along c. All the others leave it out.", "The polarisation is averaged over about 0.1 eV.", "r²SCAN can choose the wrong magnetic order in a metal."], "caution": "Some of these results are doubtful; see the notes after them.", "values": {"magnetic_order": "ferromagnetic", "kind_of_order_is_decided_in_this_method": false, "net_moment_μB_per_formula_unit": 7.43, "magnetisation_T": 0.43, "site_moments_μB": {"Gd": 7.12, "Rh": -0.04}, "spin_polarisation_at_fermi_level_percent": 5, "with_spin_orbit": {"sizes_of_spin_moments_μB": {"Gd": 7.1}, "net_spin_moment_μB_per_formula_unit": 7.4}, "without_it_on_the_same_k_points": {"sizes_of_spin_moments_μB": {"Gd": 7.13}, "net_spin_moment_μB_per_formula_unit": 7.43}, "list_of_orders": [{"order": "parallel spins", "energy_meV_per_magnetic_atom": 0}, {"order": "spins opposed in all of the Gd–Gd pairs at 4.11 Å, all at 7.41 Å and half at 7.55 Å", "energy_meV_per_magnetic_atom": 3.5}, {"order": "spins opposed in all of the Gd–Gd pairs at 4.11 Å, none at 7.41 Å and none at 7.55 Å", "energy_meV_per_magnetic_atom": 3.6}, {"order": "spins opposed in none of the Gd–Gd pairs at 4.11 Å, none at 7.41 Å and all at 7.55 Å", "energy_meV_per_magnetic_atom": 6.5}]}, "structure": {"cell": {"a": 4.107, "b": 13.163, "c": 7.41}, "sites": [["La", "4d", 0, 0.2099, 0], ["Gd", "2a", 0, 0, 0.3724], ["Mg", "2b", 0.5, 0, 0.0294], ["Mg", "4e", 0.5, 0.1161, 0.6643], ["Rh", "4e", 0.5, 0.1646, 0.2839], ["Pt", "2a", 0, 0, 0.78]], "relaxed_in": "r²SCAN", "starting_structure": "a calculated one from the Open Quantum Materials Database"}, "ground_state": {"method": "r²SCAN", "program": "dft", "energy_above_hull_meV_per_atom": 4}, "notes_on_the_results": {"notes": ["By their coarse meshes of k-points, the list's energies can be several meV off.", "The magnetic order is undecided, since the lowest states are too close to rank with confidence. One of them has opposed spins and no net moment, and the values are for another.", "This is the lowest state found from six collinear starts. The list's distances and energies, per Gd, are from rougher runs with fewer k-points, on the structure relaxed from parallel spins. With the full k-points, and relaxed only where that promised a gain, the best other state lies 1.4 meV per Gd higher. The list leaves out further states, from +6.7 up."]}}